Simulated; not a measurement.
{"formula": "LaZn2Sn2", "space_group": "I4/mmm", "property": "optical response and colour of a metal", "method": {"name": "r²SCAN", "program": "dft", "known_error": "In our tests on 21 metals, its reflectance near 633 nm missed the measured one by 4 percentage points in the median, but by 19 to 28 in copper, TiN and AuAl₂, and in an earlier test by 38 in VN."}, "notes": ["The spectrum is that of independent particles, without local fields or spin–orbit coupling. The free electrons' damping isn't calculated, but taken as 0.1 eV. The transitions between bands are smeared by 0.1 eV, and their lifetimes, which would smooth peaks and dips, are left out.", "A reflectance is a flat surface's at normal incidence, and the colour is that of its mirror reflection in daylight. They and ε are means over polarisations. The film is free-standing and has that mean ε, and the sunlight is AM1.5G. The sphere is far smaller than the wavelength, and a value for a range is a mean over photon energy. The dip is the lowest clear local minimum from 390 to 750 nm, and its place is only rough.", "r²SCAN misplaces the f levels of La, so the transitions from or to them are unreliable.", "The lowest plasmon is taken as the first energy at which ε₁ rises through zero with an ε₂ under 2, or under 5 if that zero is sharp. The strongest peak of energy loss can lie far higher. Over 8 eV ε₁ often grazes zero, so the plasmon can be many eV wide, and another zero could have counted. Its energy hasn't been tested against measurement."], "values": {"unscreened_plasma_energy_of_free_electrons_eV": 5.5, "least_unscreened_plasma_energy_over_polarisations_eV": 1.77, "polarisation_of_plasmon_and_onset": "across c", "lowest_plasmon_eV": 12.59, "interband_onset_eV": null, "reflectance_percent": {"450 nm": 59, "550 nm": 62, "633 nm": 64, "650 nm": 64}, "permittivity_at_633_nm": {"ε1": -7.4, "ε2": 25}, "dip_in_reflectance": {"wavelength_nm": 460, "reflectance_percent": 59}, "interband_ε2": {"0.5 eV": 36, "0.75 eV": 42, "1 eV": 50, "1.25 eV": 46, "1.5 eV": 33, "2 eV": 24, "3 eV": 17, "5 eV": 6.2}, "plasmonic_quality_−ε1/ε2_at_633_nm": 0.3, "colour_CIELAB": {"L*": 83, "a*": 1, "b*": 3, "C*": 3}, "sunlight_absorbed_by_an_opaque_piece_percent": 33, "daylight_through_a_10_nm_film_percent": 19, "width_of_hyperbolic_range_eV": 0.34, "absorption_of_a_small_sphere_in_water_um2_per_um3": {"400 to 700 nm": 13, "700 to 1350 nm": 3.3}, "mean_interband_ε2_from_800_to_2500_nm": 43}, "structure": {"cell": {"a": 4.69, "c": 10.69}, "sites": [["La", "2a", 0, 0, 0], ["Zn", "4e", 0, 0, 0.389], ["Sn", "4d", 0, 0.5, 0.25]], "relaxed_in": "r²SCAN", "starting_structure": "a calculated one from the Alexandria database"}, "ground_state": {"method": "r²SCAN", "program": "dft", "energy_above_hull_meV_per_atom": 53, "magnetic_order": "none"}, "notes_on_the_results": {"notes": ["The free electrons' plasma energy is 5.50 eV (6.6 across c and 1.8 along c). The plasmon is given for light polarised across c, where the crystal conducts best. With the transitions between bands, the lowest plasmon lies at 12.59 eV, where that polarisation's ε₁ rises through zero and ε₂, with the free electrons' part, is 0.33.", "Up to 8 eV, the mean ε₂ of the transitions between bands has a local peak of 52 at 1.1 eV. For light polarised across c, the ε₂ of the transitions between bands is already over 1 at 0.3 eV, the lowest energy that is looked at, so no onset is given. A clear window, in which it stays under 1 just above the plasmon, is looked for only where the plasmon lies under 5 eV.", "At 633 nm, depending on the polarisation, it reflects 66% across c and 58% along c, a contrast of 8 points.", "The absorption of a small sphere of it in water has no strong, clear peak between 0.5 and 5 eV, but rises to 82 μm² per μm³ by 5 eV. The sphere's plasmon needs ε₁ near −3.5 and a small ε₂.", "From 0.3 eV, the lowest energy that is looked at, to 0.64 eV the crystal is hyperbolic: ε₁ is negative for one polarisation and positive for another, and in both larger in size than ε₂. The loss matters least at 0.36 eV, where ε is −253 + 133i across c and 32 + 16i along c. Its upper end is set by the negative ε₁, and just beyond it ε is −63 + 64i across c."]}, "run_times": {"this_property": ["r²SCAN single point with independent-particle optics (5 atoms, 512 k-points, 79 bands, k·p interpolation between the k-points): 61 s on 4 vCPUs (Intel Xeon)."]}}